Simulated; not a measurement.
{"formula": "Mg14HfZr", "space_group": "Pm", "property": "electric field gradients and quadrupole couplings", "method": {"name": "r²SCAN", "program": "dft", "known_error": "In our tests on 74 crystals, 83 quadrupole couplings of various elements lay typically 10% from the measured ones, and within 25% four times in five, though small ones can be far off."}, "notes": ["The gradients are for atoms at rest. Vzz is the tensor's principal value of largest size. A coupling is the size of eQVzz/h, for the isotope's tabulated quadrupole moment Q (Stone, IAEA, INDC(NDS)-0833, 2021). A site's number counts its element's sites in the structure's order.", "Spin–orbit coupling is left out, which can move the gradients at and beside Hf. In our tests it moved some heavy elements' by next to nothing, and Bi's in Bi₂Se₃ by over half."], "caution": "Some of these results are doubtful; see the notes after them.", "values": {"sites": {"Mg1": {"Vzz_1e21_V_per_m2": -0.66, "asymmetry": 0.79, "Vzz_axis": "along b", "isotope": "25Mg", "quadrupole_coupling_size_MHz": 3.17, "highest_NQR_line_MHz": 0.869}, "Mg2": {"Vzz_1e21_V_per_m2": -0.69, "asymmetry": 0.92, "Vzz_axis": "along a (towards a neighbouring Mg)", "isotope": "25Mg", "quadrupole_coupling_size_MHz": 3.32, "highest_NQR_line_MHz": 0.89}, "Mg3": {"Vzz_1e21_V_per_m2": -0.65, "asymmetry": 0.78, "Vzz_axis": "along b", "isotope": "25Mg", "quadrupole_coupling_size_MHz": 3.14, "highest_NQR_line_MHz": 0.861}, "Mg4": {"Vzz_1e21_V_per_m2": -0.66, "asymmetry": 0.82, "Vzz_axis": "along a (towards a neighbouring Mg)", "isotope": "25Mg", "quadrupole_coupling_size_MHz": 3.18, "highest_NQR_line_MHz": 0.865}, "Mg5": {"Vzz_1e21_V_per_m2": -1.92, "asymmetry": 0.31, "Vzz_axis": "towards a neighbouring Zr", "isotope": "25Mg", "quadrupole_coupling_size_MHz": 9.26, "highest_NQR_line_MHz": 2.73}, "Mg6": {"Vzz_1e21_V_per_m2": -1.83, "asymmetry": 0.33, "Vzz_axis": "towards a neighbouring Hf", "isotope": "25Mg", "quadrupole_coupling_size_MHz": 8.79, "highest_NQR_line_MHz": 2.58}, "Mg7": {"Vzz_1e21_V_per_m2": -0.85, "asymmetry": 1.0, "isotope": "25Mg", "quadrupole_coupling_size_MHz": 4.1, "highest_NQR_line_MHz": 1.09}, "Mg8": {"Vzz_1e21_V_per_m2": 0.76, "asymmetry": 0.76, "Vzz_axis": "at 87° to its shortest bond (to Mg)", "isotope": "25Mg", "quadrupole_coupling_size_MHz": 3.64, "highest_NQR_line_MHz": 1.0}, "Mg9": {"Vzz_1e21_V_per_m2": -0.84, "asymmetry": 1.0, "isotope": "25Mg", "quadrupole_coupling_size_MHz": 4.05, "highest_NQR_line_MHz": 1.07}, "Mg10": {"Vzz_1e21_V_per_m2": 0.78, "asymmetry": 0.76, "Vzz_axis": "at 87° to its shortest bond (to Mg)", "isotope": "25Mg", "quadrupole_coupling_size_MHz": 3.76, "highest_NQR_line_MHz": 1.04}, "Hf": {"Vzz_1e21_V_per_m2": 7.22, "asymmetry": 0.61, "isotope": "177Hf", "quadrupole_coupling_size_MHz": 588, "highest_NQR_line_MHz": 121}, "Zr": {"Vzz_1e21_V_per_m2": 1.97, "asymmetry": 0.99, "isotope": "91Zr", "quadrupole_coupling_size_MHz": 8.37, "highest_NQR_line_MHz": 2.22}}}, "structure": {"cell": {"a": 6.13, "b": 9.755, "c": 6.181, "beta": 104.84}, "sites": [["Mg", "1a", 0, 0, 0], ["Mg", "1a", 0.1318, 0, 0.5291], ["Mg", "1a", 0.5, 0, 0.0004], ["Mg", "1a", 0.6319, 0, 0.5292], ["Mg", "1b", 0.245, 0.5, 0.9882], ["Mg", "1b", 0.7445, 0.5, 0.9858], ["Mg", "2c", 0.3118, 0.239, 0.2394], ["Mg", "2c", 0.4368, 0.268, 0.7455], ["Mg", "2c", 0.811, 0.2393, 0.2389], ["Mg", "2c", 0.9363, 0.2681, 0.7455], ["Hf", "1b", 0.617, 0.5, 0.4613], ["Zr", "1b", 0.1174, 0.5, 0.4622]], "relaxed_in": "r²SCAN", "starting_structure": "a calculated one from the Alexandria database"}, "ground_state": {"method": "r²SCAN", "program": "dft", "energy_above_hull_meV_per_atom": 40, "magnetic_order": "none"}, "notes_on_the_results": {"notes": ["At Hf and Zr, a coarser mesh of k-points may change the gradient by up to a quarter, or by 0.04 × 10²¹ V/m² where it is small.", "Where the asymmetry is near 1, Vzz's sign and axis say little.", "The remaining notes are on the crystal's structure and ground state.", "The crystal's relaxation began in space group Amm2 with 16 atoms in the primitive cell, and didn't keep that symmetry."]}, "run_times": {"this_property": ["r²SCAN single point with electric field gradients, 2 runs (16 atoms): 14 s (256 k-points) and 83 s (576 k-points) on 16 vCPUs."]}}